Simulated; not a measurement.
{"formula": "Cu3Ti2Ta2O12", "space_group": "C2/m", "property": "effective masses", "method": {"name": "r²SCAN without spin–orbit coupling or phonons, as the bare bands' conductivity masses, averaged over each edge's carriers at 300 K", "program": "The DFT code and BoltzTraP2 26.3.1", "known_error": "We have no test on magnets, whose masses depend strongly on the functional."}, "notes": ["A carrier's mass is the harmonic mean over directions.", "The distance to the next band is the least at one k-point, among the states within 0.1 eV of the edge.", "The moments are held in their order, which a real crystal may have lost at 300 K. Another order, even of nearly the same energy, can halve or double a heavy mass.", "The remaining notes are on the crystal's structure and ground state.", "r²SCAN can choose the wrong magnetic order, or give one to a crystal that really has none."], "caution": "Some of these results are doubtful; see the notes after them.", "values": {"electron_mass_mₑ": 1.8, "electron_masses_by_direction_mₑ": {"at 2° from the normal to the bc plane": 1.6, "at 2° from c": 1.9, "along b": 2.0}, "electron_density_of_states_mass_mₑ": 3.4, "effective_density_of_conduction_states_at_300_K_per_cm3": 1.6e+20, "distance_to_the_next_conduction_band_of_its_spin_eV": 0.09, "hole_mass_mₑ": 2.9, "hole_masses_by_direction_mₑ": {"at 3° from c": 1.9, "at 3° from the normal to the bc plane": 3.4, "along b": 4.6}, "hole_density_of_states_mass_mₑ": 4.0, "effective_density_of_valence_states_at_300_K_per_cm3": 2e+20, "distance_to_the_next_valence_band_of_its_spin_eV": 0.0}, "structure": {"cell": {"a": 10.456, "b": 7.441, "c": 7.433, "beta": 134.67}, "sites": [["Cu", "2a", 0, 0, 0], ["Cu", "2b", 0, 0.5, 0], ["Cu", "2c", 0, 0, 0.5], ["Ti", "4e", 0.25, 0.25, 0], ["Ta", "4f", 0.25, 0.25, 0.5], ["O", "4i", 0.3155, 0, 0.0034], ["O", "4i", 0.3201, 0, 0.6305], ["O", "8j", 0.0004, 0.1886, 0.6826], ["O", "8j", 0.1887, 0.1824, 0.1885]], "relaxed_in": "r²SCAN", "starting_structure": "a calculated one from the Materials Project"}, "ground_state": {"method": "r²SCAN", "program": "dft", "energy_above_hull_meV_per_atom": 24, "magnetic_order": "antiferromagnetic"}, "notes_on_the_results": {"notes": ["The gap of these bands, 1.23 eV, is well under HSE06's, 3.25, but HSE06 can overstate the gaps of such compounds, so either may be the nearer.", "The magnetic cell is twice as large as the crystal's primitive cell. That folds the bands, so the next band can be the same one, brought from another wavevector.", "The remaining notes are on the crystal's structure and ground state.", "Without a U, the gap in r²SCAN of a compound with moments on an open d shell can be several times too narrow."]}, "run_times": {"this_property": ["r²SCAN single point with band energies, 9 runs (38 atoms, 96 k-points, spin-polarised): from 42 s (bands at 9 k-points) to 2.3 min (bands at 160 k-points) on 16 vCPUs (AMD EPYC), summing to 15 min.", "BoltzTraP2, band interpolation and Boltzmann transport (38 atoms, 18 bands, 562 irreducible k-points): 26 s on 4 vCPUs (AMD EPYC).", "Together these used 4.1 vCPU-hours."]}}